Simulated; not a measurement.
{"material": "ZrNi on Ga₂AsP(001)", "family": "metallic compounds on III–V and II–VI semiconductors", "design": {"semiconductor": "Ga2AsP", "face": "(001)", "contact": "ZrNi"}, "name": "ZrNi on Ga₂AsP(001)", "semiconductor": "Ga2AsP", "semiconductor_face": "(001)", "contact": "ZrNi", "contact_structure": "relaxed from COD 2310219", "contact_space_group": "Cmcm", "spin": "none, so any magnetic order is left out", "terminating_element": null, "segregated_element": null, "method": "Periodic cells of alternating semiconductor and contact, each with two interfaces and its own orientation of the contact, which takes the strain. The learned potential PET-MAD chose each cell's endings and arrangement. Our DFT code then relaxed all but the semiconductor's middle in r²SCAN (PAW, 480 eV). A barrier joins r²SCAN's Fermi level to the bulk's HSE06 band edges through the electrostatic potential in that middle, with spin–orbit coupling in the valence edge. It and the interface energy are means of the cell's two interfaces. The interface energy is against the bulk semiconductor and the strained contact, whose strain energy is the learned potential's, at the chemical potentials given, which are in the middle of any range that is left free, and against the pure element for any added atoms. That with no reservoir has each cell at the potentials that favour it least, of those that the two crystals allow with the difference between the two mixed elements held as given. A relaxation has settled once its forces are under 0.12 eV/Å and the next step promises under 0.03 eV, or once they are under 0.35 eV/Å and two steps have gained under 0.03 eV.", "check_against_measurements": {"summary": "This method failed its comparison with measurements on such contacts. Against 47 published barriers of cleanly laid contacts on III–V crystals, nearly all pure metals and two on an antimony-covered face, it was 0.30 eV off (root mean square), and 0.19 eV too low on average. The difference between two contacts on one crystal was 0.22 eV off, which is worse than the 0.17 eV of predicting none, though the difference between two semiconductors under one metal did beat that. These compounds, the ordered alloys and interface energies are unchecked. So these values are this method's, and aren't known to be a real contact's.", "properties": {}}, "notes": ["arsenic's chemical potential is against its layers as r²SCAN relaxed them, which lie much further apart than in grey arsenic", "every interface is clean and at 0 K; the search lets the outer 3 to 4 Å of each crystal mix, which for a reactive metal can take up most or all of the contact, as that may be only 11 Å thick", "the search is short and can miss the lowest arrangement, and the barriers have no image lowering or band bending", "the k-mesh is shifted to leave out the zone's centre, so states at a band's very edge aren't sampled; a negative barrier means that the Fermi level lies in the band, and its size is rough", "VASP supplied the band edges' small steps from the k-mesh to the true extrema, and the spin–orbit shift", "the two mixed elements' chemical potentials differ as the energies of formation of GaAs and GaP do, or as nearly as the contact allows", "Ga₂AsP is an ordered crystal, which stands for the alloy with equal parts"], "caution": "Some of these results are doubtful; see the notes after them.", "electron_barrier_eV": 0.87, "hole_barrier_eV": 0.94, "hse06_band_gap_eV": 1.81, "interface_energy_J_per_m2": -0.46, "interface_energy_with_no_reservoir_J_per_m2": 0.28, "values_are": "means over the cells", "cells_without_a_result": 0, "barrier_standard_error_eV": 0.1, "barrier_standard_error_is": "from these cells' scatter", "chemical_potentials_against_the_elements_eV": {"Ga": -0.44, "As": -0.44, "P": -0.59, "Zr": -0.46, "Ni": -0.46}, "cells": [{"contact_face": "(010)", "contact_strains_percent": [2.6, -2.2], "area_angstrom2": 92.7, "formula": "As31Ga54Ni28P31Zr43", "electron_barrier_eV": 0.97, "hole_barrier_eV": 0.84, "interface_energy_J_per_m2": -0.56, "rough_electron_barriers_at_the_semiconductors_upper_and_lower_faces_from_the_field_in_its_middle_eV": [1.15, 0.79], "k_mesh": [4, 2, 1], "largest_force_eV_per_angstrom": 0.034, "relaxation_settled": true, "thickest_mixed_layer_angstrom": 2.3, "contact_atoms": 71, "contact_atoms_over_3.6_angstrom_from_the_semiconductors": 42, "structure_from_the_learned_potential": {"lattice_angstrom": [[-7.861, 0.0, 0.0], [-3.93, -11.792, 0.0], [-2.707, -4.522, 40.025]], "species": ["Ni", "Ni", "Ni", "Ni", "Ni", "Ni", "Ni", "Zr", "Zr", "Zr", "Zr", "Zr", "Zr", "Zr", "Zr", "Zr", "Zr", "Zr", "Zr", "Zr", "Zr", "P", "P", "P", "P", "P", "P", "P", "Zr", "Ga", "Ga", "Ga", "Ga", "Ga", "Ga", "As", "As", "As", "As", "As", "As", "Ga", "Ga", "Ga", "Ga", "Ga", "Ga", "P", "P", "P", "P", "P", "P", "Ga", "Ga", "Ga", "Ga", "Ga", "Ga", "As", "As", "As", "As", "As", "As", "Ga", "Ga", "Ga", "Ga", "Ga", "Ga", "P", "P", "P", "P", "P", "P", "Ga", "Ga", "Ga", "Ga", "Ga", "Ga", "As", "As", "As", "As", "As", "As", "Ga", "Ga", "Ga", "Ga", "Ga", "Ga", "P", "P", "P", "P", "P", "P", "Ga", "Ga", "Ga", "Ga", "Ga", "Ga", "As", "As", "As", "As", "As", "As", "Ga", "Ga", "Ga", "Ga", "Ga", "Ga", "P", "P", "P", "P", "P", "P", "Ga", "Ga", "Ga", "Ga", "Ga", "Ga", "As", "As", "As", "As", "As", "As", "As", "Zr", "Zr", "Zr", "Zr", "Zr", "Zr", "Zr", "Zr", "Zr", "Zr", "Zr", "Zr", "Zr", "Zr", "Ni", "Ni", "Ni", "Ni", "Ni", "Ni", "Ni", "Ni", "Ni", "Ni", "Ni", "Ni", "Ni", "Ni", "Zr", "Zr", "Zr", "Zr", "Zr", "Zr", "Zr", "Zr", "Zr", "Zr", "Zr", "Zr", "Zr", "Zr", "Ni", "Ni", "Ni", "Ni", "Ni", "Ni", "Ni"], "cartesian_positions_angstrom": [[-4.776, -10.667, -16.773], [-1.483, -3.95, -16.731], [-3.715, -0.588, -16.738], [-7.036, -7.265, -16.705], [-6.492, -2.248, -16.684], [-9.926, -9.012, -16.683], [-4.314, -5.642, -16.653], [-7.344, -9.813, -16.278], [-1.166, -1.431, -16.241], [-9.615, -6.479, -16.192], [-3.998, -3.117, -16.14], [-10.128, -11.525, -16.123], [-6.838, -4.754, -16.103], [-4.544, -8.149, -16.095], [-4.675, -10.731, -14.06], [-6.548, -2.219, -13.932], [-4.324, -5.624, -13.895], [-3.677, -0.573, -13.89], [-7.091, -7.259, -13.82], [-1.544, -3.911, -13.842], [-9.78, -8.965, -13.763], [-7.213, -9.844, -13.758], [-9.648, -6.415, -13.583], [-1.186, -1.407, -13.584], [-4.08, -3.088, -13.389], [-6.842, -4.712, -13.275], [-10.09, -11.516, -13.221], [-4.57, -8.19, -13.169], [-6.108, -9.585, -11.469], [-0.378, -0.018, -11.411], [-8.444, -7.868, -11.227], [-3.087, -3.908, -11.24], [-8.273, -3.983, -11.194], [-3.194, -7.952, -11.106], [-3.573, -0.155, -11.091], [-3.864, -5.896, -9.94], [-7.83, -1.942, -9.887], [-3.944, -9.884, -9.707], [-7.938, -5.932, -9.782], [-3.847, -2.098, -9.728], [-7.969, -9.886, -9.599], [-5.876, -5.904, -8.441], [-5.891, -2.008, -8.378], [-2.004, -5.853, -8.312], [-1.889, -1.961, -8.308], [-5.908, -9.804, -8.201], [-9.916, -9.84, -8.157], [-9.841, -7.824, -6.949], [-1.958, -3.916, -6.95], [-5.889, -7.804, -6.972], [-5.9, -3.96, -7.019], [-9.83, -11.859, -6.959], [-5.886, -11.805, -6.951], [-7.861, -7.862, -5.61], [-7.861, -3.931, -5.61], [-3.93, -7.862, -5.61], [-3.93, -3.931, -5.61], [-7.861, -11.792, -5.61], [0.0, 0.0, -5.61], [-7.861, -5.896, -4.171], [-7.861, -1.965, -4.171], [-3.93, -5.896, -4.171], [-3.93, -1.965, -4.171], [-7.861, -9.827, -4.171], [-3.93, -9.827, -4.171], [-9.826, -5.896, -2.731], [-1.965, -1.965, -2.731], [-5.896, -5.896, -2.731], [-5.896, -1.965, -2.731], [-9.826, -9.827, -2.731], [-5.896, -9.827, -2.731], [-9.826, -7.862, -1.39], [-1.965, -3.931, -1.39], [-5.896, -7.862, -1.39], [-5.896, -3.931, -1.39], [-9.826, -11.792, -1.39], [-5.896, -11.792, -1.39], [-7.861, -7.862, -0.048], [-7.861, -3.931, -0.048], [-3.93, -7.862, -0.048], [-3.93, -3.931, -0.048], [-7.861, -11.792, -0.048], [0.0, 0.0, -0.048], [-7.861, -5.896, 1.39], [-7.861, -1.965, 1.39], [-3.93, -5.896, 1.39], [-3.93, -1.965, 1.39], [-7.861, -9.827, 1.39], [-3.93, -9.827, 1.39], [-9.826, -5.896, 2.83], [-1.965, -1.965, 2.83], [-5.896, -5.896, 2.83], [-5.896, -1.965, 2.83], [-9.826, -9.827, 2.83], [-5.896, -9.827, 2.83], [-9.826, -7.862, 4.172], [-1.965, -3.931, 4.172], [-5.896, -7.862, 4.172], [-5.896, -3.931, 4.172], [-9.826, -11.792, 4.172], [-5.896, -11.792, 4.172], [-7.861, -7.862, 5.513], [-7.861, -3.931, 5.513], [-3.93, -7.862, 5.513], [-3.93, -3.931, 5.513], [-7.861, -11.792, 5.513], [0.0, 0.0, 5.513], [-7.861, -5.897, 6.935], [-7.844, -1.972, 6.97], [-3.937, -5.897, 6.923], [-3.94, -1.967, 6.957], [-7.874, -9.822, 6.971], [-3.924, -9.826, 6.962], [-1.975, -5.886, 8.343], [-5.894, -5.905, 8.357], [-1.967, -1.973, 8.378], [-5.895, -9.809, 8.391], [-9.835, -9.859, 8.432], [-5.883, -1.938, 8.436], [-5.888, -11.792, 9.673], [-9.888, -7.848, 9.729], [-5.846, -3.945, 9.745], [-1.95, -3.939, 9.75], [-5.934, -7.846, 9.776], [-5.887, -0.003, 9.847], [-7.81, -4.648, 10.871], [-7.95, -7.11, 10.87], [-3.896, -4.575, 10.95], [-3.966, -7.226, 10.951], [-4.011, -11.59, 11.158], [-3.832, -0.227, 11.16], [-6.984, -10.131, 13.136], [-0.817, -1.733, 13.146], [-4.124, -8.505, 13.178], [-3.662, -3.356, 13.186], [-9.18, -6.79, 13.276], [-6.467, -5.088, 13.303], [-5.871, -0.039, 13.435], [-3.893, -5.93, 13.692], [-4.461, -10.986, 13.854], [-3.345, -0.87, 13.855], [-6.66, -7.646, 13.922], [-8.984, -4.225, 13.922], [-6.188, -2.559, 13.987], [-9.467, -9.315, 13.986], [-4.171, -8.441, 16.093], [-3.62, -3.429, 16.096], [-6.961, -10.17, 16.105], [-0.836, -1.7, 16.108], [-9.237, -6.759, 16.123], [-6.403, -5.121, 16.132], [-5.864, -0.041, 16.2], [-8.92, -4.235, 16.634], [-6.73, -7.643, 16.636], [-3.888, -5.934, 16.63], [-6.169, -2.584, 16.66], [-9.488, -9.29, 16.658], [-3.356, -0.893, 16.669], [-4.442, -10.978, 16.673], [-7.295, -0.898, 18.332], [-2.215, -2.573, 18.283], [-5.006, -4.248, 18.296], [-2.773, -7.623, 18.292], [-7.824, -5.943, 18.297], [-5.583, -9.305, 18.293], [-8.366, -10.972, 18.321], [-1.941, -0.041, 18.874], [-4.742, -1.726, 18.879], [-7.552, -3.418, 18.872], [-5.294, -6.789, 18.851], [-2.489, -5.096, 18.853], [-8.105, -8.461, 18.877], [-10.921, -10.139, 18.876], [-7.27, -0.868, 21.111], [-2.193, -2.562, 21.1], [-5.005, -4.258, 21.08], [-2.768, -7.614, 21.101], [-7.812, -5.952, 21.106], [-5.588, -9.319, 21.112], [-8.392, -10.971, 21.125], [-1.981, -0.054, 21.694], [-4.675, -1.691, 21.653], [-7.572, -3.421, 21.656], [-5.321, -6.798, 21.643], [-2.424, -5.084, 21.648], [-8.114, -8.465, 21.701], [-10.886, -10.126, 21.668]]}, "structure_relaxed_in_r2scan": {"lattice_angstrom": [[-7.861, 0.0, 0.0], [-3.93, -11.792, 0.0], [-2.742, -4.511, 40.065]], "species": ["Ni", "Ni", "Ni", "Ni", "Ni", "Ni", "Ni", "Zr", "Zr", "Zr", "Zr", "Zr", "Zr", "Zr", "Zr", "Zr", "Zr", "Zr", "Zr", "Zr", "Zr", "P", "P", "P", "P", "P", "P", "P", "Zr", "Ga", "Ga", "Ga", "Ga", "Ga", "Ga", "As", "As", "As", "As", "As", "As", "Ga", "Ga", "Ga", "Ga", "Ga", "Ga", "P", "P", "P", "P", "P", "P", "Ga", "Ga", "Ga", "Ga", "Ga", "Ga", "As", "As", "As", "As", "As", "As", "Ga", "Ga", "Ga", "Ga", "Ga", "Ga", "P", "P", "P", "P", "P", "P", "Ga", "Ga", "Ga", "Ga", "Ga", "Ga", "As", "As", "As", "As", "As", "As", "Ga", "Ga", "Ga", "Ga", "Ga", "Ga", "P", "P", "P", "P", "P", "P", "Ga", "Ga", "Ga", "Ga", "Ga", "Ga", "As", "As", "As", "As", "As", "As", "Ga", "Ga", "Ga", "Ga", "Ga", "Ga", "P", "P", "P", "P", "P", "P", "Ga", "Ga", "Ga", "Ga", "Ga", "Ga", "As", "As", "As", "As", "As", "As", "As", "Zr", "Zr", "Zr", "Zr", "Zr", "Zr", "Zr", "Zr", "Zr", "Zr", "Zr", "Zr", "Zr", "Zr", "Ni", "Ni", "Ni", "Ni", "Ni", "Ni", "Ni", "Ni", "Ni", "Ni", "Ni", "Ni", "Ni", "Ni", "Zr", "Zr", "Zr", "Zr", "Zr", "Zr", "Zr", "Zr", "Zr", "Zr", "Zr", "Zr", "Zr", "Zr", "Ni", "Ni", "Ni", "Ni", "Ni", "Ni", "Ni"], "cartesian_positions_angstrom": [[-4.743, -10.671, -16.803], [-1.439, -3.955, -16.755], [-3.652, -0.591, -16.752], [-7.001, -7.268, -16.74], [-6.46, -2.268, -16.734], [-9.886, -9.024, -16.687], [-4.283, -5.642, -16.708], [-7.293, -9.82, -16.256], [-1.105, -1.451, -16.205], [-9.588, -6.466, -16.183], [-3.964, -3.112, -16.097], [-10.065, -11.552, -16.069], [-6.805, -4.767, -16.036], [-4.511, -8.142, -16.054], [-4.628, -10.75, -14.04], [-6.488, -2.237, -13.92], [-4.327, -5.622, -13.89], [-3.627, -0.562, -13.87], [-7.046, -7.299, -13.789], [-1.527, -3.908, -13.797], [-9.721, -8.971, -13.763], [-7.152, -9.853, -13.755], [-9.644, -6.419, -13.624], [-1.136, -1.417, -13.578], [-4.038, -3.1, -13.395], [-6.832, -4.725, -13.238], [-10.03, -11.52, -13.161], [-4.515, -8.214, -13.158], [-6.072, -9.546, -11.5], [-0.32, -0.002, -11.437], [-8.434, -7.848, -11.238], [-3.104, -3.868, -11.238], [-8.289, -3.998, -11.187], [-3.164, -7.947, -11.086], [-3.664, -0.102, -11.096], [-3.888, -5.879, -9.94], [-7.836, -1.93, -9.895], [-3.95, -9.864, -9.676], [-7.946, -5.936, -9.754], [-3.889, -2.067, -9.728], [-7.972, -9.871, -9.604], [-5.886, -5.893, -8.43], [-5.914, -2.008, -8.362], [-2.021, -5.853, -8.305], [-1.908, -1.937, -8.322], [-5.928, -9.788, -8.206], [-9.904, -9.846, -8.152], [-9.845, -7.825, -6.938], [-1.964, -3.902, -6.952], [-5.89, -7.801, -6.962], [-5.905, -3.958, -6.999], [-9.833, -11.856, -6.945], [-5.888, -11.791, -6.944], [-7.861, -7.862, -5.61], [-7.861, -3.931, -5.61], [-3.93, -7.862, -5.61], [-3.93, -3.931, -5.61], [-7.861, -11.792, -5.61], [0.0, 0.0, -5.61], [-7.861, -5.896, -4.171], [-7.861, -1.965, -4.171], [-3.93, -5.896, -4.171], [-3.93, -1.965, -4.171], [-7.861, -9.827, -4.171], [-3.93, -9.827, -4.171], [-9.826, -5.896, -2.731], [-1.965, -1.965, -2.731], [-5.896, -5.896, -2.731], [-5.896, -1.965, -2.731], [-9.826, -9.827, -2.731], [-5.896, -9.827, -2.731], [-9.826, -7.862, -1.39], [-1.965, -3.931, -1.39], [-5.896, -7.862, -1.39], [-5.896, -3.931, -1.39], [-9.826, -11.792, -1.39], [-5.896, -11.792, -1.39], [-7.861, -7.862, -0.048], [-7.861, -3.931, -0.048], [-3.93, -7.862, -0.048], [-3.93, -3.931, -0.048], [-7.861, -11.792, -0.048], [0.0, 0.0, -0.048], [-7.861, -5.896, 1.39], [-7.861, -1.965, 1.39], [-3.93, -5.896, 1.39], [-3.93, -1.965, 1.39], [-7.861, -9.827, 1.39], [-3.93, -9.827, 1.39], [-9.826, -5.896, 2.83], [-1.965, -1.965, 2.83], [-5.896, -5.896, 2.83], [-5.896, -1.965, 2.83], [-9.826, -9.827, 2.83], [-5.896, -9.827, 2.83], [-9.826, -7.862, 4.172], [-1.965, -3.931, 4.172], [-5.896, -7.862, 4.172], [-5.896, -3.931, 4.172], [-9.826, -11.792, 4.172], [-5.896, -11.792, 4.172], [-7.861, -7.862, 5.513], [-7.861, -3.931, 5.513], [-3.93, -7.862, 5.513], [-3.93, -3.931, 5.513], [-7.861, -11.792, 5.513], [0.0, 0.0, 5.513], [-7.862, -5.896, 6.924], [-7.843, -1.973, 6.963], [-3.938, -5.896, 6.93], [-3.944, -1.969, 6.952], [-7.875, -9.821, 6.962], [-3.92, -9.824, 6.954], [-1.966, -5.896, 8.346], [-5.904, -5.898, 8.36], [-1.968, -1.978, 8.368], [-5.895, -9.817, 8.376], [-9.83, -9.866, 8.432], [-5.888, -1.938, 8.439], [-5.892, -11.796, 9.654], [-9.857, -7.858, 9.728], [-5.876, -3.94, 9.75], [-1.957, -3.944, 9.733], [-5.92, -7.852, 9.75], [-5.887, -0.004, 9.84], [-7.831, -4.632, 10.931], [-7.92, -7.133, 10.909], [-3.911, -4.574, 10.942], [-3.948, -7.242, 10.942], [-4.017, -11.566, 11.136], [-3.828, -0.264, 11.143], [-7.003, -10.136, 13.119], [-0.801, -1.741, 13.124], [-4.153, -8.507, 13.174], [-3.647, -3.365, 13.184], [-9.18, -6.777, 13.338], [-6.479, -5.107, 13.363], [-5.871, -0.046, 13.505], [-3.904, -5.935, 13.605], [-4.456, -10.979, 13.83], [-3.348, -0.894, 13.83], [-6.674, -7.678, 13.968], [-8.985, -4.202, 13.961], [-6.182, -2.574, 14.0], [-9.478, -9.308, 13.987], [-4.179, -8.436, 16.077], [-3.622, -3.438, 16.087], [-6.946, -10.196, 16.096], [-0.856, -1.681, 16.102], [-9.241, -6.743, 16.144], [-6.407, -5.14, 16.153], [-5.867, -0.044, 16.214], [-8.923, -4.229, 16.696], [-6.733, -7.654, 16.694], [-3.89, -5.938, 16.697], [-6.174, -2.596, 16.677], [-9.493, -9.282, 16.666], [-3.369, -0.91, 16.712], [-4.437, -10.967, 16.717], [-7.301, -0.902, 18.353], [-2.224, -2.575, 18.313], [-5.015, -4.246, 18.324], [-2.772, -7.631, 18.313], [-7.823, -5.943, 18.337], [-5.58, -9.305, 18.32], [-8.368, -10.97, 18.336], [-1.944, -0.043, 18.886], [-4.744, -1.72, 18.907], [-7.557, -3.416, 18.9], [-5.29, -6.79, 18.875], [-2.49, -5.096, 18.879], [-8.104, -8.462, 18.899], [-10.919, -10.147, 18.892], [-7.27, -0.86, 21.156], [-2.184, -2.559, 21.163], [-4.989, -4.262, 21.129], [-2.762, -7.613, 21.143], [-7.803, -5.942, 21.156], [-5.587, -9.313, 21.152], [-8.394, -10.97, 21.17], [-1.973, -0.046, 21.71], [-4.689, -1.694, 21.673], [-7.547, -3.409, 21.691], [-5.306, -6.795, 21.673], [-2.426, -5.089, 21.671], [-8.114, -8.462, 21.713], [-10.893, -10.126, 21.691]]}}, {"contact_face": "(110)", "contact_strains_percent": [5.4, 3.3], "area_angstrom2": 92.7, "formula": "As30Ga53Ni32P31Zr39", "electron_barrier_eV": 0.77, "hole_barrier_eV": 1.04, "interface_energy_J_per_m2": -0.36, "k_mesh": [6, 2, 1], "largest_force_eV_per_angstrom": 0.209, "relaxation_settled": true, "thickest_mixed_layer_angstrom": 5.0, "contact_atoms": 71, "contact_atoms_over_3.6_angstrom_from_the_semiconductors": 19, "structure_from_the_learned_potential": {"lattice_angstrom": [[3.93, 3.931, 0.0], [-11.791, 11.792, 0.0], [-0.498, 3.585, 38.798]], "species": ["P", "Zr", "Zr", "Zr", "Ni", "Ni", "Ni", "P", "Ni", "Ni", "P", "Ni", "Zr", "P", "Ni", "P", "Zr", "Ni", "Zr", "Zr", "P", "Zr", "P", "Zr", "Zr", "Ga", "Zr", "Ga", "Ga", "Ga", "Ga", "As", "As", "As", "As", "As", "As", "Ga", "Ga", "Ga", "Ga", "Ga", "Ga", "P", "P", "P", "P", "P", "P", "Ga", "Ga", "Ga", "Ga", "Ga", "Ga", "As", "As", "As", "As", "As", "As", "Ga", "Ga", "Ga", "Ga", "Ga", "Ga", "P", "P", "P", "P", "P", "P", "Ga", "Ga", "Ga", "Ga", "Ga", "Ga", "As", "As", "As", "As", "As", "As", "Ga", "Ga", "Ga", "Ga", "Ga", "Ga", "P", "P", "P", "P", "P", "P", "Ga", "Ga", "Ga", "Ga", "Ga", "Ga", "As", "As", "As", "As", "As", "As", "Ga", "Ga", "Ga", "Ga", "Ga", "Ga", "P", "P", "P", "P", "P", "P", "Zr", "Ga", "Ga", "Ga", "Ga", "Zr", "Ga", "Zr", "As", "Zr", "Zr", "Zr", "As", "Ga", "Ni", "Ni", "Zr", "Zr", "As", "As", "Ni", "Ni", "Ni", "As", "As", "Ni", "Ni", "Ni", "Zr", "Zr", "Zr", "Zr", "Zr", "Zr", "Zr", "Zr", "Ni", "Ni", "Ni", "Ni", "Ni", "Ni", "Ni", "Ni", "Zr", "Zr", "Zr", "Zr", "Zr", "Zr", "Zr", "Zr", "Ni", "Ni", "Ni", "Ni", "Ni", "Ni", "Ni", "Ni", "Zr", "Zr", "Zr", "Zr"], "cartesian_positions_angstrom": [[-2.397, 4.018, -16.422], [0.095, 1.197, -15.98], [-8.813, 10.062, -15.974], [-5.782, 7.683, -15.508], [-1.551, 5.834, -15.279], [-7.063, 11.908, -15.288], [1.882, 2.974, -15.201], [-3.474, 9.754, -14.892], [-9.507, 12.295, -14.585], [-1.284, 8.515, -14.572], [-3.669, 6.196, -14.543], [-5.551, 10.163, -14.183], [-2.727, 3.508, -13.942], [2.237, 4.833, -14.075], [0.048, 4.655, -13.734], [-5.647, 12.523, -13.781], [-7.696, 14.328, -13.658], [-3.76, 8.209, -13.395], [0.534, 2.087, -13.015], [-7.818, 10.367, -12.988], [-5.958, 8.45, -12.744], [-1.644, 6.522, -12.714], [-9.442, 12.198, -12.343], [-5.239, 5.919, -12.378], [-4.265, 11.194, -12.01], [-1.022, 3.925, -11.659], [1.694, 5.143, -11.54], [-3.544, 3.982, -11.247], [-11.526, 11.684, -11.104], [-3.345, 8.117, -11.082], [-7.046, 11.774, -10.799], [-7.959, 9.524, -9.972], [0.081, 2.144, -9.932], [-0.174, 5.916, -9.801], [-3.984, 6.006, -9.8], [-3.942, 9.961, -9.656], [-7.743, 13.758, -9.582], [-6.012, 9.735, -8.39], [1.95, 5.917, -8.398], [-9.683, 9.805, -8.249], [-9.809, 13.746, -8.278], [-5.931, 5.95, -8.237], [-2.062, 5.923, -8.263], [-5.907, 11.728, -6.982], [-9.808, 11.788, -6.95], [-1.963, 7.879, -6.955], [-5.894, 7.881, -6.921], [1.963, 3.963, -7.003], [-1.978, 3.917, -7.009], [-7.861, 7.862, -5.61], [-7.861, 11.792, -5.61], [-3.93, 3.931, -5.61], [-3.93, 7.862, -5.61], [0.0, 0.0, -5.61], [0.0, 3.931, -5.61], [-7.861, 9.827, -4.171], [-7.861, 13.758, -4.171], [-3.93, 5.896, -4.171], [-3.93, 9.827, -4.171], [0.0, 1.965, -4.171], [0.0, 5.896, -4.171], [-5.896, 13.758, -2.731], [-9.826, 13.758, -2.731], [-1.965, 9.827, -2.731], [-5.896, 9.827, -2.731], [1.965, 5.896, -2.731], [-1.965, 5.896, -2.731], [-5.896, 11.792, -1.39], [-9.826, 11.792, -1.39], [-1.965, 7.862, -1.39], [-5.896, 7.862, -1.39], [1.965, 3.931, -1.39], [-1.965, 3.931, -1.39], [-7.861, 7.862, -0.048], [-7.861, 11.792, -0.048], [-3.93, 3.931, -0.048], [-3.93, 7.862, -0.048], [0.0, 0.0, -0.048], [0.0, 3.931, -0.048], [-7.861, 9.827, 1.39], [-7.861, 13.758, 1.39], [-3.93, 5.896, 1.39], [-3.93, 9.827, 1.39], [0.0, 1.965, 1.39], [0.0, 5.896, 1.39], [-5.896, 13.758, 2.83], [-9.826, 13.758, 2.83], [-1.965, 9.827, 2.83], [-5.896, 9.827, 2.83], [1.965, 5.896, 2.83], [-1.965, 5.896, 2.83], [-5.896, 11.792, 4.172], [-9.826, 11.792, 4.172], [-1.965, 7.862, 4.172], [-5.896, 7.862, 4.172], [1.965, 3.931, 4.172], [-1.965, 3.931, 4.172], [-7.861, 7.862, 5.513], [-7.861, 11.792, 5.513], [-3.93, 3.931, 5.513], [-3.93, 7.862, 5.513], [0.0, 0.0, 5.513], [0.0, 3.931, 5.513], [-7.96, 9.831, 6.909], [-7.918, 13.767, 7.049], [-3.871, 5.89, 6.896], [-3.932, 9.827, 6.952], [0.027, 1.952, 6.966], [0.026, 5.9, 6.989], [-6.018, 9.725, 8.264], [-5.78, 5.896, 8.311], [-9.845, 9.907, 8.433], [-1.974, 5.937, 8.398], [2.029, 5.871, 8.423], [1.89, 2.016, 8.543], [-5.665, 11.669, 9.621], [-1.861, 3.926, 9.74], [-5.737, 7.855, 9.693], [-2.137, 7.915, 9.725], [1.874, 4.014, 9.952], [-9.832, 11.846, 9.98], [-3.942, 9.791, 10.475], [-0.067, 7.598, 10.627], [-7.905, 14.958, 11.017], [-0.099, 5.04, 11.142], [-6.717, 10.996, 11.622], [-9.305, 9.666, 11.452], [-6.76, 7.991, 11.856], [-1.883, 3.404, 12.572], [-3.936, 5.357, 12.595], [-8.693, 12.68, 12.565], [-1.551, 6.738, 12.984], [1.73, 3.983, 12.887], [0.228, 1.61, 12.883], [-4.322, 8.292, 12.845], [-7.136, 14.966, 13.314], [-6.132, 12.551, 13.558], [-2.29, 9.868, 13.896], [-6.682, 9.678, 14.007], [-4.661, 11.425, 14.896], [0.666, 6.1, 14.614], [-1.121, 4.527, 14.718], [1.612, 1.267, 14.798], [-3.668, 4.557, 14.827], [-9.192, 10.72, 14.672], [3.129, 2.956, 15.051], [-3.933, 7.151, 14.848], [-0.923, 1.729, 15.132], [-6.424, 7.593, 15.876], [-1.751, 6.672, 16.239], [-7.359, 12.409, 16.005], [0.805, 3.66, 16.123], [-4.374, 9.157, 16.329], [-2.327, 3.353, 16.969], [-4.858, 5.923, 17.096], [-8.102, 9.252, 17.081], [-10.832, 11.839, 16.901], [-0.224, 5.167, 17.945], [-3.009, 8.087, 18.169], [-6.012, 11.028, 17.902], [-9.119, 13.912, 17.471], [0.099, 2.41, 18.195], [-2.714, 5.568, 18.639], [-5.768, 8.41, 18.308], [-8.534, 11.496, 18.376], [2.16, 4.399, 18.972], [-0.703, 7.495, 19.231], [-3.691, 10.471, 19.16], [-6.75, 13.395, 19.064], [-1.23, 3.887, 19.96], [-4.414, 7.117, 20.176], [-6.955, 9.975, 20.053], [-10.106, 12.932, 19.855], [0.702, 5.942, 20.738], [-2.238, 9.05, 20.869], [-5.259, 11.902, 20.737], [-8.08, 14.865, 20.813], [1.089, 3.355, 21.218], [-1.877, 6.233, 21.106], [-4.635, 9.178, 21.979], [-7.804, 12.223, 21.172], [2.96, 5.281, 21.998], [0.08, 8.412, 22.292], [-3.15, 11.466, 22.193], [-5.715, 14.262, 22.015]]}, "structure_relaxed_in_r2scan": {"lattice_angstrom": [[3.93, 3.931, 0.0], [-11.791, 11.792, 0.0], [-0.452, 3.592, 38.685]], "species": ["P", "Zr", "Zr", "Zr", "Ni", "Ni", "Ni", "P", "Ni", "Ni", "P", "Ni", "Zr", "P", "Ni", "P", "Zr", "Ni", "Zr", "Zr", "P", "Zr", "P", "Zr", "Zr", "Ga", "Zr", "Ga", "Ga", "Ga", "Ga", "As", "As", "As", "As", "As", "As", "Ga", "Ga", "Ga", "Ga", "Ga", "Ga", "P", "P", "P", "P", "P", "P", "Ga", "Ga", "Ga", "Ga", "Ga", "Ga", "As", "As", "As", "As", "As", "As", "Ga", "Ga", "Ga", "Ga", "Ga", "Ga", "P", "P", "P", "P", "P", "P", "Ga", "Ga", "Ga", "Ga", "Ga", "Ga", "As", "As", "As", "As", "As", "As", "Ga", "Ga", "Ga", "Ga", "Ga", "Ga", "P", "P", "P", "P", "P", "P", "Ga", "Ga", "Ga", "Ga", "Ga", "Ga", "As", "As", "As", "As", "As", "As", "Ga", "Ga", "Ga", "Ga", "Ga", "Ga", "P", "P", "P", "P", "P", "P", "Zr", "Ga", "Ga", "Ga", "Ga", "Zr", "Ga", "Zr", "As", "Zr", "Zr", "Zr", "As", "Ga", "Ni", "Ni", "Zr", "Zr", "As", "As", "Ni", "Ni", "Ni", "As", "As", "Ni", "Ni", "Ni", "Zr", "Zr", "Zr", "Zr", "Zr", "Zr", "Zr", "Zr", "Ni", "Ni", "Ni", "Ni", "Ni", "Ni", "Ni", "Ni", "Zr", "Zr", "Zr", "Zr", "Zr", "Zr", "Zr", "Zr", "Ni", "Ni", "Ni", "Ni", "Ni", "Ni", "Ni", "Ni", "Zr", "Zr", "Zr", "Zr"], "cartesian_positions_angstrom": [[-2.422, 4.321, -16.445], [0.12, 1.276, -15.822], [-8.781, 10.081, -15.916], [-5.751, 7.726, -15.507], [-1.407, 6.017, -15.275], [-6.999, 11.908, -15.253], [1.959, 3.036, -15.081], [-3.431, 9.782, -15.002], [-9.449, 12.322, -14.539], [-1.26, 8.652, -14.663], [-3.611, 6.278, -14.588], [-5.427, 10.237, -14.153], [-2.638, 3.567, -14.004], [2.316, 4.911, -13.956], [0.128, 4.703, -13.682], [-5.593, 12.522, -13.718], [-7.56, 14.357, -13.652], [-3.705, 8.3, -13.428], [0.625, 2.175, -12.859], [-7.737, 10.402, -13.004], [-5.882, 8.472, -12.767], [-1.601, 6.592, -12.782], [-9.483, 12.151, -12.298], [-5.138, 5.941, -12.445], [-4.159, 11.266, -11.958], [-1.024, 4.057, -11.615], [1.718, 5.312, -11.45], [-3.524, 4.019, -11.259], [-11.678, 11.597, -11.087], [-3.242, 8.148, -11.072], [-7.196, 11.801, -10.791], [-7.94, 9.529, -9.932], [0.13, 2.143, -9.993], [-0.251, 5.865, -9.821], [-3.987, 6.026, -9.796], [-3.972, 9.932, -9.636], [-7.763, 13.722, -9.498], [-6.012, 9.718, -8.365], [1.978, 5.873, -8.434], [-9.676, 9.793, -8.222], [-9.831, 13.744, -8.25], [-5.938, 5.95, -8.263], [-2.096, 5.93, -8.248], [-5.903, 11.719, -6.952], [-9.818, 11.781, -6.927], [-1.966, 7.887, -6.943], [-5.9, 7.863, -6.905], [1.967, 3.956, -6.974], [-1.984, 3.899, -7.011], [-7.861, 7.862, -5.61], [-7.861, 11.792, -5.61], [-3.93, 3.931, -5.61], [-3.93, 7.862, -5.61], [0.0, 0.0, -5.61], [0.0, 3.931, -5.61], [-7.861, 9.827, -4.171], [-7.861, 13.758, -4.171], [-3.93, 5.896, -4.171], [-3.93, 9.827, -4.171], [0.0, 1.965, -4.171], [0.0, 5.896, -4.171], [-5.896, 13.758, -2.731], [-9.826, 13.758, -2.731], [-1.965, 9.827, -2.731], [-5.896, 9.827, -2.731], [1.965, 5.896, -2.731], [-1.965, 5.896, -2.731], [-5.896, 11.792, -1.39], [-9.826, 11.792, -1.39], [-1.965, 7.862, -1.39], [-5.896, 7.862, -1.39], [1.965, 3.931, -1.39], [-1.965, 3.931, -1.39], [-7.861, 7.862, -0.048], [-7.861, 11.792, -0.048], [-3.93, 3.931, -0.048], [-3.93, 7.862, -0.048], [0.0, 0.0, -0.048], [0.0, 3.931, -0.048], [-7.861, 9.827, 1.39], [-7.861, 13.758, 1.39], [-3.93, 5.896, 1.39], [-3.93, 9.827, 1.39], [0.0, 1.965, 1.39], [0.0, 5.896, 1.39], [-5.896, 13.758, 2.83], [-9.826, 13.758, 2.83], [-1.965, 9.827, 2.83], [-5.896, 9.827, 2.83], [1.965, 5.896, 2.83], [-1.965, 5.896, 2.83], [-5.896, 11.792, 4.172], [-9.826, 11.792, 4.172], [-1.965, 7.862, 4.172], [-5.896, 7.862, 4.172], [1.965, 3.931, 4.172], [-1.965, 3.931, 4.172], [-7.861, 7.862, 5.513], [-7.861, 11.792, 5.513], [-3.93, 3.931, 5.513], [-3.93, 7.862, 5.513], [0.0, 0.0, 5.513], [0.0, 3.931, 5.513], [-7.949, 9.831, 6.908], [-7.931, 13.773, 7.024], [-3.894, 5.891, 6.895], [-3.926, 9.82, 6.951], [0.031, 1.958, 6.974], [0.017, 5.902, 6.981], [-6.006, 9.681, 8.263], [-5.797, 5.903, 8.335], [-9.867, 9.93, 8.401], [-1.993, 5.961, 8.4], [2.017, 5.895, 8.437], [1.907, 2.028, 8.572], [-5.714, 11.704, 9.59], [-1.891, 3.963, 9.733], [-5.819, 7.797, 9.75], [-2.148, 7.928, 9.734], [1.918, 4.032, 9.939], [-9.764, 11.843, 9.944], [-4.098, 9.708, 10.5], [-0.072, 7.53, 10.657], [-7.86, 14.906, 10.977], [-0.085, 5.002, 11.078], [-6.5, 11.05, 11.689], [-9.157, 9.674, 11.39], [-6.935, 7.796, 11.955], [-1.877, 3.414, 12.631], [-3.972, 5.325, 12.645], [-8.601, 12.684, 12.569], [-1.545, 6.685, 13.006], [1.772, 3.989, 12.873], [0.217, 1.656, 12.904], [-4.395, 8.212, 12.829], [-7.1, 15.027, 13.28], [-6.038, 12.698, 13.511], [-2.33, 9.75, 13.983], [-6.722, 9.656, 13.902], [-4.672, 11.461, 14.855], [0.661, 6.072, 14.604], [-1.132, 4.533, 14.76], [1.655, 1.272, 14.758], [-3.695, 4.545, 14.901], [-9.152, 10.756, 14.639], [3.168, 2.943, 15.02], [-3.934, 7.099, 14.839], [-0.892, 1.676, 15.165], [-6.5, 7.493, 15.958], [-1.805, 6.651, 16.233], [-7.388, 12.393, 15.989], [0.823, 3.649, 16.087], [-4.508, 9.151, 16.307], [-2.356, 3.314, 16.969], [-4.918, 5.885, 17.163], [-8.163, 9.26, 17.049], [-10.888, 11.861, 16.884], [-0.265, 5.102, 17.868], [-3.033, 8.073, 18.109], [-6.071, 10.997, 17.892], [-9.146, 13.912, 17.473], [0.007, 2.369, 18.102], [-2.72, 5.529, 18.613], [-5.786, 8.384, 18.312], [-8.574, 11.503, 18.38], [2.136, 4.443, 18.967], [-0.724, 7.36, 19.199], [-3.719, 10.488, 19.045], [-6.794, 13.437, 18.965], [-1.164, 3.957, 19.96], [-4.341, 7.1, 20.129], [-6.981, 9.994, 20.009], [-10.104, 13.017, 19.813], [0.765, 6.009, 20.789], [-2.158, 9.114, 20.636], [-5.259, 11.898, 20.613], [-8.072, 14.926, 20.732], [1.144, 3.425, 21.276], [-1.864, 6.297, 21.225], [-4.648, 9.341, 21.744], [-7.791, 12.31, 21.068], [3.047, 5.344, 21.962], [0.088, 8.314, 22.213], [-3.07, 11.466, 22.022], [-5.703, 14.29, 21.854]]}}], "notes_on_the_results": {"notes": ["in cells 1 and 2 the two interfaces together are rich in the semiconductor's anions, as the search could choose among a face's endings and add atoms; a real contact with fewer to draw on could have another barrier", "in all of its cells the two crystals have mixed, so the interface isn't abrupt: the barrier there is that of the mixed layer found, and not of the contact's own crystal and face, and the interface energy includes the heat of that reaction, as far as this thin cell and short search let it go", "the search could add or remove atoms at the chemical potentials given, as if from a reservoir, and the interface energy includes what that gained; had the two crystals been their only source, with pure elements left over or the alloy's proportions shifted, the same cells would give 0.28 J/m², or less if those elements reacted in turn", "along (001) this ordered alloy is a stack of pure planes, and the search tried only three of each face's four endings, so which parent compound's layer meets the contact, and a surplus of up to a plane, may come from that limit or from only a slight preference"]}, "run_times": ["structure search with the learned potential PET-MAD, 2 runs (185 to 187 atoms): 556 to 612 s each on 16 vCPUs (Intel Xeon).", "r²SCAN relaxation in our DFT code, 2 runs (185 to 187 atoms): 594 to 676 s each on 16 vCPUs (AMD EPYC, Intel Xeon).", "r²SCAN single point in our DFT code (187 atoms): 392 s on 60 vCPUs (AMD EPYC).", "r²SCAN single point in our DFT code (185 atoms): 316 s on 60 vCPUs (AMD EPYC)."]}